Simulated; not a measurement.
{"formula": "TlFeSe2", "space_group": "C2/m", "property": "relaxed structure and formation energy", "method": {"name": "r²SCAN+rVV10", "program": "our DFT code"}, "notes": ["A learned potential took the relaxation's first steps, and DFT finished it. No distortion of lower symmetry was looked for, except any that an order of spins or orbitals brings, so the crystal may be unstable against one.", "The values with spin–orbit coupling rest on a further run, with no atom moved and the spins started along c. All the others leave it out. In our tests on six compounds, our DFT code and VASP differed by 0.01 eV per atom on average in the coupling's effect on the formation energy.", "The hull is built from a list of measured and predicted phases of these elements, in the same method. Most of those were relaxed by a learned potential and then loosely by DFT, which in a few left the potential's cell as it was.", "In our tests the cohesive energies of 22 transition metals missed by 0.4 eV per atom on average, and a compound carries its elements' errors in proportion.", "Without spin–orbit coupling, which lowers free atoms of Tl, Pb, Bi and Po, the cohesive energy is too high.", "A label such as Se1 counts that element's sites, in the structure's order.", "Its gap is called direct or indirect in the zone of the magnetic cell, which is twice as large as the crystal's primitive cell and folds its bands.", "r²SCAN's large moments can open a gap in a chalcogenide or pnictide of Fe, Co or Ni that is really a metal, as FeSe is, though a real gap may also be over twice as wide.", "r²SCAN+rVV10 can choose the wrong magnetic order, or give one to a crystal that really has none."], "values": {"formation_energy_eV_per_atom": -0.464, "energy_above_hull_meV_per_atom": 0, "cohesive_energy_eV_per_atom": 3.63, "band_gap_eV": 0.96, "gap_is_direct": false, "least_direct_gap_eV": 1.14, "density_g_per_cm3": 6.7, "volume_Å3_per_atom": 25.92, "magnetic_order": "antiferromagnetic", "kind_of_order_is_decided_in_this_method": true, "net_moment_μB_per_formula_unit": 0.0, "formation_energy_with_spin_orbit_eV_per_atom": -0.427, "band_gap_with_spin_orbit_eV": 0.93, "dimensions_of_bonding": 3, "is_polar": false, "nearest_neighbours_Å": {"Fe–Se": 2.35, "Tl–Se": 3.2}, "neighbours": {"Tl": "6 Se at 3.20 to 3.51 Å and 1 Tl at 3.67 Å [1 more Se at 3.88 Å]", "Fe": "4 Se at 2.35 Å and 2 Fe at 2.75 and 2.78 Å [FeSe₄ tetrahedron]", "Se1": "2 Fe at 2.35 Å (72° apart) and 3 Tl (1 at 3.24 and 2 at 3.37 Å)", "Se2": "2 Fe at 2.35 Å (73° apart) and 3 Tl (1 at 3.20 and 2 at 3.51 Å)"}, "shortest_distances_of_other_pairs_Å": {"Tl–Fe": 3.76}, "lowest_mixture_of_other_formulas": [{"formula": "Fe4Se5", "space_group": "P4/n", "share_of_atoms": 0.562, "formation_energy_eV_per_atom": -0.396, "structure_is_from": "our own calculations"}, {"formula": "Tl5Se3", "space_group": "P4/n", "share_of_atoms": 0.25, "formation_energy_eV_per_atom": -0.415, "structure_is_from": "the Materials Project"}, {"formula": "TlSe", "space_group": "I4/mcm", "share_of_atoms": 0.188, "formation_energy_eV_per_atom": -0.371, "structure_is_from": "the Materials Project"}], "energy_above_that_mixture_meV_per_atom": -68}, "measured": ["Measured at an unlisted temperature: a = 11.973 Å, b = 5.490 Å, c = 7.110 Å and β = 118.16° (Monatshefte für Chemie 110, 1045, 1979; COD 1524708). The relaxed volume is 0.6% larger. In the measured cell, the relaxed fractional coordinates put every atom within 0.06 Å of its measured place.", "The measured magnetic order is antiferromagnetic, collinear, by magnetic susceptibility, on a single crystal (Seidov et al., Physical Review B, 2001).", "The measured ordered moment of its Fe atoms is 2.1 ± 0.2 μB (quoted by Li et al., Physical Review B, 2021).", "The measured Néel temperature is 290 K, by magnetic susceptibility, on a single crystal (Seidov et al., Physical Review B, 2001).", "The measured direction of the moments is perpendicular to the 5.49 Å axis, by magnetic susceptibility, on a single crystal (Seidov et al., Physical Review B, 2001).", "A real order can be non-collinear, or repeat over a longer distance than any of the few arrangements that are calculated.", "An ordered moment that is measured by neutrons includes the orbital part, and in an antiferromagnet is lowered by zero-point fluctuations of the spins, while a calculated one is the spin within a sphere.", "Measured: band gap 0.68 eV (electrical conductivity vs temperature).", "Measured: volume 25.75 Å³/atom (diffraction)."], "structure": {"cell": {"a": 12.041, "b": 5.539, "c": 7.12, "beta": 119.16}, "sites": [["Tl", "4i", 0.1744, 0, 0.632], ["Fe", "4g", 0, 0.2486, 0], ["Se", "4i", 0.1771, 0, 0.0895], ["Se", "4i", 0.4592, 0, 0.7075]], "relaxed_in": "r²SCAN+rVV10", "before_relaxation": {"source": "a measured one from the Crystallography Open Database", "space_group": "C2/m", "cell": {"a": 11.973, "b": 5.49, "c": 7.11, "beta": 118.16}, "sites": [["Tl", "4i", 0.1752, 0, 0.6314], ["Fe", "4g", 0, 0.2493, 0], ["Se", "4i", 0.1783, 0, 0.0907], ["Se", "4i", 0.4643, 0, 0.7101]]}}, "notes_on_the_results": {"notes": ["Through its 6 Se, Tl shares edges with 6 Tl and 2 Fe, and corners with 8 Fe. Through its 4 Se, Fe shares edges with 2 Tl and 2 Fe, and corners with 8 Tl.", "The formation energy is relative to hcp Tl, ferromagnetic bcc Fe and trigonal Se.", "Another structure of this formula, one from the Materials Project in space group I-4m2, lies 48 meV per atom above the crystal."], "on_the_method": {"known_error": "On compounds with a large volume per atom in our tests, it missed measured formation enthalpies by 0.06 eV per atom and volumes by 1.7% on average. Its competing phases and elements may have used any of our builds. Put on one zero, their energies agreed within 0.13 meV per atom in nine of ten, but about one magnetic run in fifty ended in another state."}}, "run_times": {"relaxation_and_ground_state": ["Our DFT code, r²SCAN+rVV10 single point, 3 runs (8 atoms): from 13 s (60 k-points, spin-polarised) to 17 s (240 k-points, light settings) on 4 vCPUs (AMD EPYC), summing to 45 s.", "Our DFT code, r²SCAN+rVV10 single point, 25 runs (spin-polarised, light settings): from 7 s (8 atoms, 240 k-points) to 33 s (16 atoms, 128 k-points) on 16 vCPUs (AMD EPYC), summing to 6.4 min.", "Our DFT code, r²SCAN+rVV10 relaxation, 8 runs (spin-polarised): from 16 s (16 atoms, 98 k-points, 2 steps) to 2.0 min (8 atoms, 192 k-points, 11 steps) on 16 vCPUs (AMD EPYC), summing to 5.1 min.", "Our DFT code, r²SCAN+rVV10 single point (8 atoms, 48 k-points, spin-polarised): 15 s on 4 vCPUs (AMD EPYC).", "Our DFT code, r²SCAN+rVV10 relaxation (8 atoms, 192 k-points, spin-polarised, 10 steps): 30 s on 16 vCPUs (AMD EPYC).", "Our DFT code, r²SCAN+rVV10 single point with band energies, 4 runs (16 atoms, spin-polarised): from 10 s (30 k-points, bands at 13 k-points) to 37 s (98 k-points, bands at 103 k-points) on 16 vCPUs (AMD EPYC), summing to 97 s.", "Our DFT code, r²SCAN+rVV10+SOC single point with band energies (16 atoms, 30 k-points, bands at 13 k-points): 3.3 min on 16 vCPUs (AMD EPYC).", "Together these used 4.6 vCPU-hours."]}}